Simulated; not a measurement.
{"formula": "Sn2O(CN2)", "space_group": "Pccn", "property": "point defect", "of": {"defect": "interstitial N"}, "method": {"name": "r²SCAN supercell at one k-point, searched from several starting structures in PBEsol, corrected for its size, and set against HSE06's band edges", "program": "VASP 6.6.1, with our DFT code for the band edges and the permittivity, and pydefect 0.10.1 for the correction"}, "notes": ["Charges from −1 to −3 were calculated, in a supercell of 96 atoms whose images lie 11.1 Å apart. There, at one mean-value k-point, away from Γ, VASP relaxed twelve defect structures with PBEsol, and then, with r²SCAN, the best at each charge that the defect held. A relaxation stops, often at its first step in the second functional, once it is predicted to gain under 4 meV more in the first or 8 meV in the second, and that gain is counted. One that runs out of steps may have up to 50 meV left. The size correction (after Kumagai and Oba) uses a static permittivity of 12 to 69 by axis.", "Only its likeliest places were calculated, so a lower one may have been missed. Only the nearest neighbours are listed, so longer bonds may be left out.", "The remaining notes are on the crystal's structure and ground state.", "The gap in r²SCAN is typically 20 to 30% too narrow, by our tests."], "caution": "Some of these results are doubtful; see the notes after them.", "values": {"host_band_gap_eV": 2.0, "stable_charges": null, "transition_levels": [{"charges": "-1/-3", "above_valence_band_eV": 0.94, "below_conduction_band_eV": 1.06}], "formation_energy_with_fermi_level_at_valence_band_top_eV": {"-1": 3.03, "-3": 4.91}, "formation_energy_with_fermi_level_in_mid_gap_eV": 1.91, "growth_for_these_energies": {"chemical_potentials_from_elements_at_0_K_eV": {"N": 0.0}, "in_equilibrium_with": ["the phases into which the crystal would decompose, in its place"]}}, "structure": {"cell": {"a": 5.46, "b": 13.506, "c": 5.561}, "sites": [["Sn", "8e", 0.0476, 0.1505, 0.4651], ["C", "4a", 0, 0, 0], ["O", "4c", 0.25, 0.25, 0.2504], ["N", "8e", 0.1231, 0.0665, 0.0874]], "relaxed_in": "r²SCAN", "starting_structure": "a calculated one from the Materials Cloud three-dimensional crystals database, as copied in the data set Massive Atomic Diversity"}, "ground_state": {"method": "r²SCAN", "program": "our DFT code", "energy_above_hull_meV_per_atom": 78, "magnetic_order": "none"}, "notes_on_the_results": {"notes": ["Aligned by the mean electrostatic potential, HSE06's valence-band top lies 0.24 eV below r²SCAN's, and its conduction-band bottom 0.19 eV above r²SCAN's, whose gap is 1.56 eV with the supercell's settings. These values leave out spin–orbit coupling, which hardly changes the ground state's gap. Unless it is said below, a deep level stays put while those edges move, so its depth changes by that edge's shift.", "The level (−1/−3) takes more than one electron at once, but there the charge −2 lies 0.09 eV higher with its hole self-trapped (and its self-interaction taken out), so near that a negative U isn't shown. It isn't known whether the defect can turn positive.", "At a charge of −3, it has 4 Sn at 2.19 Å. At a charge of −1, it has 3 Sn at 2.01 to 2.38 Å.", "By these energies the crystal can't form from N₂ and O₂ at 1000 K and 1 bar (−1.03 eV for N and −1.10 eV for O), so, of the growths that its competing phases allow, the one that needs the least of those gases is taken, whether or not it is the best. These energies put the crystal 73 meV per atom above its competing phases of other formulas, so it is taken as level with them, which narrows the chemical potentials' range or fixes them.", "The following capture's numbers are only for information, and aren't settled, since one of its two states is never stable. At a charge of −2 the defect can capture an electron from the conduction-band bottom, which frees 1.15 eV. The atoms then move, by 4.4 amu^½ Å in mass-weighted distance, and give 0.73 eV to phonons, so the emission peaks at 0.42 eV. Of that relaxation, 0.25 eV is the correction for the cell's size, mostly for the ions' polarisation beyond it. The motion and its forces are only those within the cell. By the forces that set off that motion, the phonons' mean energy is 59 meV, and so the Huang–Rhys factor is 12. That makes the band 0.49 eV wide at half its height in the cold, and 0.54 eV at 300 K. The two states' parabolas cross 0.06 eV up, which is the classical barrier to capture without light. Any error in HSE06's gap passes into these energies. This capture is at the level (−2/−3), 0.85 eV above the valence-band top and 1.15 eV below the conduction-band bottom. That isn't among the levels above, since the state at a charge of −2 misses being stable by 0.09 eV where it comes nearest. In that state the hole traps itself. 33% of its orbital is on one Sn, with 20% on one N nearby. The Sn's bond to N, of 2.18 Å, shortens by 0.04 Å, and its 2 bonds to O, of 2.21 to 2.28 Å, shorten by between 0.06 and 0.11 Å.", "These further numbers aren't settled. With a calculated band mass of 0.61 free-electron masses, a hydrogen-like model would bind the hole at a charge of 0 by roughly 0.012 eV.", "A separate search, for the crystal's doping limits, found this defect lower, with a formation energy at the valence-band top of 2.41 eV at a charge of +1. So which charges are stable isn't settled, nor is any level or energy that this undercuts. No charge more positive than −1 was calculated. The defect may rearrange again to take more carriers, so which of those are stable isn't known.", "These numbers aren't settled, and are only for information. The charges that came out stable are 0, −1 and −3. With the Fermi level at the valence-band top, the formation energy came out at 3.02 eV or less at a charge of 0. A bound isn't a run's energy, but that of the next charge with a weakly bound carrier added.", "With the Fermi level at the valence-band top, the formation energy is 4.06 eV at a charge of −2. By these runs that charge is never stable.", "With the Fermi level less than 0.36 eV below the conduction-band bottom its energy is below zero, so it would form until it had pushed the Fermi level back. No growth is in equilibrium with so unstable a crystal. Its own atoms' chemical potentials are on average 0.07 eV higher than those that are used, and one element's may be many times that, which would shift the formation energies, but not the levels."], "on_the_method": {"known_error": "This sort of defect wasn't checked systematically, but donors' levels deeper than 0.1 eV were 0.4 eV from measured ones on average, and anion vacancies' 0.6 eV; formation energies were 0.5 eV off for Schottky and Frenkel pairs, nearly all in halides, and a like calculation of neutral oxygen vacancies was 0.8 eV off."}}, "run_times": {"this_property": ["Our DFT code, r²SCAN single point (24 atoms, 24 k-points): 17 s on 4 vCPUs (AMD EPYC).", "Our DFT code, HSE06 single point with band energies (24 atoms, 24 k-points, bands at 3 k-points): 3.6 min on 16 vCPUs (AMD EPYC).", "Our DFT code, r²SCAN single point with band energies (24 atoms, 64 k-points, bands at 4 k-points): 27 s on 4 vCPUs (AMD EPYC).", "Our DFT code, r²SCAN DFPT Γ-point phonons, permittivity and Born charges with their ground state (24 atoms, 40 k-points, further k-points of its own for the field's response): 1.8 min on 16 vCPUs (AMD EPYC).", "Our DFT code, r²SCAN DFPT Γ-point phonons with their ground state (24 atoms, 168 k-points): 3.5 min on 16 vCPUs (AMD EPYC).", "pydefect, finite-size charge corrections, 20 runs: 2 to 5 s each on 4 vCPUs, summing to 52 s.", "Its runs, timed or not, include those on the perfect crystal, and any on an element, but not those behind its hull of competing phases."]}}